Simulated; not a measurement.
{"formula": "NbPdZn2", "space_group": "P4/mmm", "property": "optical response and colour of a metal", "method": {"name": "r²SCAN", "program": "dft", "known_error": "In our tests on 21 metals, its reflectance near 633 nm missed the measured one by 4 percentage points in the median, but by 19 to 28 in copper, TiN and AuAl₂, and in an earlier test by 38 in VN."}, "notes": ["The spectrum is that of independent particles, without local fields or spin–orbit coupling. The free electrons' damping isn't calculated, but taken as 0.1 eV. The transitions between bands are smeared by 0.1 eV, and their lifetimes, which would smooth peaks and dips, are left out.", "A reflectance is a flat surface's at normal incidence, and the colour is that of its mirror reflection in daylight. They and ε are means over polarisations. The film is free-standing and has that mean ε, and the sunlight is AM1.5G. The sphere is far smaller than the wavelength, and a value for a range is a mean over photon energy. The dip is the lowest clear local minimum from 390 to 750 nm, and its place is only rough.", "The lowest plasmon is taken as the first energy at which ε₁ rises through zero with an ε₂ under 2, or under 5 if that zero is sharp. The strongest peak of energy loss can lie far higher. Over 8 eV ε₁ often grazes zero, so the plasmon can be many eV wide, and another zero could have counted. Its energy hasn't been tested against measurement."], "values": {"unscreened_plasma_energy_of_free_electrons_eV": 5.35, "least_unscreened_plasma_energy_over_polarisations_eV": 4.85, "polarisation_of_plasmon_and_onset": "across c", "lowest_plasmon_eV": 16.12, "interband_onset_eV": null, "reflectance_percent": {"450 nm": 48, "550 nm": 42, "633 nm": 57, "650 nm": 58}, "permittivity_at_633_nm": {"ε1": -5.5, "ε2": 12}, "dip_in_reflectance": {"wavelength_nm": 520, "reflectance_percent": 41}, "interband_ε2": {"0.5 eV": 38, "0.75 eV": 43, "1 eV": 41, "1.25 eV": 38, "1.5 eV": 22, "2 eV": 11, "3 eV": 15, "5 eV": 6.7}, "plasmonic_quality_−ε1/ε2_at_633_nm": 0.46, "colour_CIELAB": {"L*": 73, "a*": 11, "b*": -2, "C*": 12}, "sunlight_absorbed_by_an_opaque_piece_percent": 38, "daylight_through_a_10_nm_film_percent": 37, "width_of_hyperbolic_range_eV": 0.0, "absorption_of_a_small_sphere_in_water_um2_per_um3": {"400 to 700 nm": 18, "700 to 1350 nm": 4.7}, "mean_interband_ε2_from_800_to_2500_nm": 37}, "structure": {"cell": {"a": 2.913, "c": 7.033}, "sites": [["Nb", "1a", 0, 0, 0], ["Pd", "1b", 0, 0, 0.5], ["Zn", "2h", 0.5, 0.5, 0.2701]], "relaxed_in": "r²SCAN", "starting_structure": "a calculated one from the Alexandria database"}, "ground_state": {"method": "r²SCAN", "program": "dft", "energy_above_hull_meV_per_atom": 84, "magnetic_order": "none"}, "notes_on_the_results": {"notes": ["The free electrons' plasma energy is 5.35 eV (5.6 across c and 4.9 along c). The plasmon is given for light polarised across c, where the crystal conducts best. That polarisation's ε₁ first rises through zero at 2.18 eV, but with an ε₂ of 11 that is too damped to count as a plasmon. The lowest zero that is sharp, or has little loss, is the plasmon at 16.12 eV.", "Up to 8 eV, the mean ε₂ of the transitions between bands has local peaks of 18 at 2.8 eV, 13 at 4.3 eV and 7.8 at 6.4 eV. For light polarised across c, the ε₂ of the transitions between bands is already over 1 at 0.3 eV, the lowest energy that is looked at, so no onset is given. A clear window, in which it stays under 1 just above the plasmon, is looked for only where the plasmon lies under 5 eV.", "At 633 nm, depending on the polarisation, it reflects 55% across c and 61% along c, a contrast of 6 points.", "Between 0.5 and 5 eV, a small sphere of it in water absorbs with its most prominent peak at 2.12 eV, where its cross-section for each volume is 21 μm² per μm³ and ε is −3.4 + 10i for the polarisation that absorbs most. By 5 eV that cross-section has risen further, to 78. The sphere's plasmon needs ε₁ near −3.5 and a small ε₂.", "From 3.15 eV to 4.01 eV, ε₁ is negative for one polarisation and positive for another, and that is the widest of several such stretches. But to count as hyperbolic it has to be larger in size than ε₂ in both, and no such range is 0.05 eV wide. Within that stretch it comes nearest at 3.76 eV, where ε is −1.6 + 9.9i across c and 1.7 + 10i along c."]}, "run_times": {"this_property": ["r²SCAN single point with independent-particle optics (4 atoms, 968 k-points, 484-point k-mesh for the optics, 58 bands, k·p interpolation between the k-points): 44 s on 4 vCPUs (Intel Xeon)."]}}